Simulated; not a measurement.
{"formula": "CaNiVO(PO4)2", "space_group": "Pnma", "property": "Bader charges", "method": {"name": "r²SCAN+U (U = 2.4 eV on Ni and 1 eV on V), with Bader's analysis of the density", "program": "our DFT code", "known_error": "In our tests on over 100 crystals, our DFT code's and VASP's mean charges of an element differed by 0.01 e in the median, and by about 0.3 e at most, in perchlorates, where our DFT code's match a calculation with all the electrons."}, "notes": ["Sites are numbered by element in the order of the structure's list, and are given only where an element's atoms differ by 0.05 e or more.", "A Bader charge is not an oxidation state: in a salt it's usually smaller, and in an alloy it also counts how the atoms share the space.", "Our own script averages the atoms' charges, and gives any maximum of the density on a bond between two like atoms of a non-metal or metalloid to those atoms.", "The remaining notes are on the crystal's structure and ground state.", "In our tests on oxides, the gap in r²SCAN with a U missed measured ones by 0.5 eV on average, and was about as often too wide as too narrow.", "r²SCAN+U can choose the wrong magnetic order, or give one to a crystal that really has none."], "structure": {"cell": {"a": 14.109, "b": 6.402, "c": 7.348}, "sites": [["Ca", "4c", 0.219, 0.25, 0.1212], ["Ni", "4a", 0, 0, 0], ["V", "4c", 0.1179, 0.25, 0.656], ["P", "4c", 0.3095, 0.25, 0.6173], ["P", "4c", 0.4366, 0.25, 0.1465], ["O", "4c", 0.0132, 0.25, 0.4969], ["O", "4c", 0.0631, 0.25, 0.8581], ["O", "4c", 0.2322, 0.25, 0.4655], ["O", "4c", 0.2461, 0.25, 0.7906], ["O", "4c", 0.4835, 0.25, 0.3342], ["O", "8d", 0.1302, 0.5519, 0.1115], ["O", "8d", 0.1308, 0.5608, 0.6299]], "relaxed_in": "r²SCAN+U (U = 2.4 eV on Ni and 1 eV on V)", "starting_structure": "a measured one from the Crystallography Open Database"}, "values": {"mean_charges_e": {"Ca": 1.68, "Ni": 1.43, "V": 2.24, "P": 3.89, "O": -1.46}, "charges_of_unlike_sites_e": {"O1": -1.49, "O2": -1.02, "O3": -1.52, "O4": -1.51, "O5": -1.5, "O6": -1.53, "O7": -1.51}, "mean_basin_volumes_Å3": {"Ca": 12.4, "Ni": 8.8, "V": 7.1, "P": 2.8, "O": 14.7}}, "ground_state": {"method": "r²SCAN+U", "program": "our DFT code", "energy_above_hull_meV_per_atom": 0, "magnetic_order": "antiferromagnetic"}, "run_times": {"this_property": ["Our DFT code, r²SCAN+U single point with Bader charges (112 atoms, 32 k-points, spin-polarised): 10 min on 16 vCPUs (AMD EPYC)."]}}